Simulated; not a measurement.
{"formula": "Am4Cm6O19", "space_group": "Cm", "property": "relaxed structure and formation energy", "method": {"name": "r²SCAN", "program": "dft", "known_error": "On compounds of Pa to Cm in our tests, with or without rVV10, it missed over 50 measured formation enthalpies by 0.07 to 0.08 eV per atom and 147 volumes by 2.2% on average."}, "notes": ["DFT took every step of the relaxation. No distortion of lower symmetry was looked for, except any that an order of spins or orbitals brings, so the crystal may be unstable against one.", "The values with spin–orbit coupling rest on a further run, with no atom moved and the spins started along c. All the others leave it out. With Pa to Cm we haven't tested the coupling's effect on the formation energy against measurement, and it can differ much between functionals and between programs.", "The hull is built from a list of measured and predicted phases of these elements, in the same method. Most of those were relaxed by a learned potential and then loosely by DFT, which in a few left the potential's cell as it was.", "In our tests the cohesive energies of Th to Cm missed by up to 1 eV per atom.", "The density takes Am's mass number as 243.", "The density takes Cm's mass number as 247.", "The states at the Fermi level are averaged over about 0.1 eV.", "A label such as Am1 counts that element's sites, in the structure's order.", "Our list of phases has no other structure of this formula, so none was compared.", "Nearly all the compounds of Am and Cm from which the hull is built are copies of like elements' compounds, so a missing competing phase is likelier than usual.", "A partly filled 5f shell has several states in r²SCAN, and a calculation can end in one that is up to 0.1 eV per atom above the lowest, with another gap and another ranking of the magnetic orders. In our tests against measurement, r²SCAN bound trivalent americium too weakly, by about 0.8 eV for each Am atom, and tetravalent by 0.4. So it can make americium divalent where it really isn't.", "The moments on americium are the spins alone, without the orbital moment. In trivalent americium, the usual kind, the orbital moment cancels the spin, so americium may really have no moment.", "r²SCAN can give a metal moments that are too large, or that the real one lacks, and can choose the wrong order."], "caution": "Some of these results are doubtful; see the notes after them.", "values": {"formation_energy_eV_per_atom": -3.149, "energy_above_hull_meV_per_atom": 18, "cohesive_energy_eV_per_atom": 6.11, "band_gap_eV": 0.0, "states_at_fermi_level_per_eV_per_atom": 0.33, "unenhanced_sommerfeld_coefficient_mJ_per_K2_per_mol_of_atoms": 0.79, "density_g_per_cm3": 11.47, "volume_Å3_per_atom": 13.77, "magnetic_order": "ferromagnetic", "kind_of_order_is_decided_in_this_method": true, "net_moment_μB_per_formula_unit": 58.0, "formation_energy_with_spin_orbit_eV_per_atom": -3.217, "band_gap_with_spin_orbit_eV": 0.0, "states_at_fermi_level_with_spin_orbit_per_eV_per_atom": 0.41, "dimensions_of_bonding": 3, "is_polar": true, "nearest_neighbours_Å": {"Am–O": 2.21, "Cm–O": 2.26}, "neighbours": {"Am1 and Am2": "8 O at 2.21 to 2.49 Å [AmO₈ cube]", "Cm1 and Cm2": "7 O at 2.28 to 2.38 Å", "Cm3": "7 O at 2.26 to 2.33 Å", "Cm4": "8 O at 2.33 to 2.49 Å [CmO₈ cube]", "O1 and O2": "4 Cm at 2.28 to 2.37 Å", "O3": "4 Cm (1 at 2.29, 1 at 2.30 and 2 at 2.44 Å)", "O4, O9 and O10": "3 Am at 2.24 to 2.38 Å and 1 Cm at 2.32 to 2.45 Å", "O5, O7 and O8": "1 Am at 2.21 to 2.42 Å and 3 Cm at 2.27 to 2.48 Å", "O6": "3 Am (1 at 2.30, 1 at 2.35 and 1 at 2.44 Å) and 1 Cm at 2.33 Å", "O11": "3 Cm (1 at 2.26, 1 at 2.31 and 1 at 2.49 Å) and 1 Am at 2.49 Å"}, "shortest_distances_of_other_pairs_Å": {"Cm–Cm": 3.63, "Am–Cm": 3.69, "Am–Am": 3.81}, "lowest_mixture_of_other_formulas": [{"formula": "AmCmO4", "space_group": "R-3m", "share_of_atoms": 0.569, "formation_energy_eV_per_atom": -3.081, "structure_is_by_analogy": true}, {"formula": "AmCm6O12", "space_group": "R-3", "share_of_atoms": 0.328, "formation_energy_eV_per_atom": -3.339, "structure_is_by_analogy": true}, {"formula": "Am3CmO8", "space_group": "Cmmm", "share_of_atoms": 0.103, "formation_energy_eV_per_atom": -3.087, "structure_is_by_analogy": true}], "energy_above_that_mixture_meV_per_atom": 18}, "structure": {"cell": {"a": 6.643, "b": 19.153, "c": 6.646, "beta": 109.22}, "sites": [["Am", "4b", 0, 0.199, 0], ["Am", "4b", 0.0035, 0.2988, 0.502], ["Cm", "2a", 0.0268, 0, 0.0048], ["Cm", "2a", 0.4982, 0, 0.4779], ["Cm", "4b", -0.0015, 0.3918, 0.0052], ["Cm", "4b", 0.0028, 0.0987, 0.5003], ["O", "2a", 0.1334, 0, 0.3685], ["O", "2a", 0.4013, 0, 0.1013], ["O", "2a", 0.8611, 0, 0.643], ["O", "4b", 0.1284, 0.2969, 0.8688], ["O", "4b", 0.1187, 0.3934, 0.376], ["O", "4b", 0.1369, 0.1954, 0.3734], ["O", "4b", 0.1273, 0.1069, 0.8825], ["O", "4b", 0.3571, 0.406, 0.1055], ["O", "4b", 0.373, 0.2949, 0.6226], ["O", "4b", 0.379, 0.2082, 0.1307], ["O", "4b", 0.3994, 0.0924, 0.6493]], "relaxed_in": "r²SCAN", "before_relaxation": {"source": "a guess, made by putting other elements into another crystal's structure, with its cell estimated from like compounds, by learned potentials and a fit to DFT's volumes", "space_group": "Cm", "cell": {"a": 6.713, "b": 19.303, "c": 6.71, "beta": 109.36}, "sites": [["Am", "4b", 0, 0.1985, 0], ["Am", "4b", 0.0071, 0.299, 0.5052], ["Cm", "2a", 0.0315, 0, 0.0025], ["Cm", "2a", 0.5036, 0, 0.4758], ["Cm", "4b", 0.0011, 0.3905, 0.006], ["Cm", "4b", 0.0053, 0.0999, 0.5006], ["O", "2a", 0.1391, 0, 0.3666], ["O", "2a", 0.4045, 0, 0.1012], ["O", "2a", 0.8671, 0, 0.64], ["O", "4b", 0.1267, 0.2954, 0.8765], ["O", "4b", 0.1271, 0.3962, 0.3713], ["O", "4b", 0.1321, 0.1951, 0.3777], ["O", "4b", 0.135, 0.1046, 0.8789], ["O", "4b", 0.3594, 0.4069, 0.0977], ["O", "4b", 0.3726, 0.2978, 0.6265], ["O", "4b", 0.3802, 0.2051, 0.1344], ["O", "4b", 0.4096, 0.0925, 0.6482]]}}, "notes_on_the_results": {"notes": ["Through its 8 O, each Am shares edges with 6 Am and 6 Cm. Through their 7 O, Cm1 and Cm2 each share edges with 2 Am and 7 Cm, and corners with 3 Cm. Through its 7 O, Cm3 shares edges with 5 Am and 4 Cm, and corners with 3 Cm. Through its 8 O, Cm4 shares edges with 5 Am and 7 Cm.", "The formation energy is relative to distorted double hcp Am (antiferromagnetic in r²SCAN, unlike the real metal), antiferromagnetic distorted double hcp Cm and O₂ molecules.", "The relaxed crystal is itself among the listed phases, one built by analogy with a form of Ce₆Th₄O₁₉.", "Americium and curium have no stable isotopes, so this crystal is radioactive.", "r²SCAN puts the filled 5f levels of americium too high and the empty ones too low, which can close a gap, and then makes its magnetic order unreliable. Such salts are usually insulators, so the real crystal may well have a gap."]}, "run_times": {"relaxation_and_ground_state": ["r²SCAN single point, 58 runs (spin-polarised): from 72 s (29 atoms, 60 k-points, light settings) to 46 min (58 atoms, 120 k-points) on 16 vCPUs (Intel Xeon), summing to 6.0 h.", "r²SCAN relaxation, 3 runs (spin-polarised): from 23 min (29 atoms, 96 k-points, 8 steps) to 58 min (58 atoms, 48 k-points, 10 steps) on 16 vCPUs (Intel Xeon), summing to 1.7 h.", "r²SCAN single point with band energies, 2 runs (29 atoms, 240 k-points, spin-polarised): 10 min (bands at 22 k-points) and 43 min (bands at 180 k-points) on 16 vCPUs (Intel Xeon).", "r²SCAN single point with density of states (29 atoms, 60 k-points, 480-point k-mesh for the density of states, spin-polarised): 5.7 min on 16 vCPUs (Intel Xeon).", "r²SCAN+SOC single point with density of states (29 atoms, 60 k-points, 480-point k-mesh for the density of states): 55 min on 16 vCPUs (Intel Xeon).", "Together these used 155 vCPU-hours."]}}